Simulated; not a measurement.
{"formula": "Y3Ir3In2Sn", "space_group": "Amm2", "property": "electric field gradients and quadrupole couplings", "method": {"name": "r²SCAN", "program": "dft", "known_error": "These runs use's own PAW data, which differ from the ground state's."}, "notes": ["The gradients are for atoms at rest. Vzz is the tensor's principal value of largest size. A coupling is the size of eQVzz/h, for the isotope's tabulated quadrupole moment Q (Stone, IAEA, INDC(NDS)-0833, 2021). A site's number counts its element's sites in the structure's order.", "Spin–orbit coupling is left out, which can move the gradients at and beside Ir, In and Sn. In our tests it moved some heavy elements' by next to nothing, and Bi's in Bi₂Se₃ by over half."], "caution": "Some of these results are doubtful; see the notes after them.", "values": {"sites": {"Y1": {"Vzz_1e21_V_per_m2": -2.26, "asymmetry": 0.82}, "Y2": {"Vzz_1e21_V_per_m2": -2.73, "asymmetry": 0.31}, "Ir1": {"Vzz_1e21_V_per_m2": 15.2, "asymmetry": 0.01, "Vzz_axis": "along a", "isotope": "191Ir", "quadrupole_coupling_size_MHz": 299, "highest_NQR_line_MHz": 150}, "Ir2": {"Vzz_1e21_V_per_m2": 30.0, "asymmetry": 0.3, "Vzz_axis": "along a", "isotope": "191Ir", "quadrupole_coupling_size_MHz": 592, "highest_NQR_line_MHz": 301}, "In": {"Vzz_1e21_V_per_m2": -3.24, "asymmetry": 0.75, "isotope": "115In", "quadrupole_coupling_size_MHz": 60.6, "highest_NQR_line_MHz": 9.62}, "Sn": {"Vzz_1e21_V_per_m2": 1.44, "asymmetry": 0.21}}}, "structure": {"cell": {"a": 3.949, "b": 12.977, "c": 7.448}, "sites": [["Y", "2a", 0, 0, 0], ["Y", "4d", 0, 0.2032, 0.3907], ["Ir", "2a", 0, 0, 0.5863], ["Ir", "4e", 0.5, 0.1653, 0.0981], ["In", "4e", 0.5, 0.1283, 0.7234], ["Sn", "2b", 0.5, 0, 0.3382]], "relaxed_in": "r²SCAN", "starting_structure": "a calculated one from the Open Quantum Materials Database"}, "ground_state": {"method": "r²SCAN", "program": "dft", "energy_above_hull_meV_per_atom": 2, "magnetic_order": "none"}, "notes_on_the_results": {"notes": ["By Löwdin's projections in the DFT code, Ir1's d orbitals hold 8.21 electrons, and dxy + dx²−y² − (dxz + dyz)/2 − dz² is +0.07, with z along the axis of Vzz; Ir2's d orbitals hold 8.24 electrons, and dxy + dx²−y² − (dxz + dyz)/2 − dz² is −0.05, with z along the axis of Vzz. These counts move charge from anions to cations, so they compare only between sites with like neighbours, and to about 0.03 electron. A positive imbalance makes Vzz more positive, but uneven p orbitals, which aren't counted, often outweigh it.", "The gradient at Ir1 and Ir2 is less sure than the known error says.", "At Y1, Y2, In and Sn, a coarser mesh of k-points may change the gradient by up to a quarter, or by 0.04 × 10²¹ V/m² where it is small.", "Where the asymmetry is near 1, Vzz's sign and axis say little."]}, "run_times": {"this_property": ["r²SCAN single point with electric field gradients (9 atoms, 2,112 k-points): 7.0 min on 4 vCPUs (Intel Xeon).", "r²SCAN single point with electric field gradients on a coarser k-mesh as a check (9 atoms, 1,040 k-points): 1.7 min on 4 vCPUs (Intel Xeon).", "r²SCAN single point (9 atoms, 480 k-points): 47 s on 4 vCPUs (AMD EPYC).", "Together these used 38 vCPU-minutes."]}}